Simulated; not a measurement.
{"formula": "GaZr2(PO4)3", "space_group": "R-3c", "property": "Seebeck coefficient against doping and temperature", "of": {"carriers": "holes"}, "method": {"name": "Boltzmann equation at a constant relaxation time, on r²SCAN's bands with spin–orbit coupling", "program": "The DFT code and BoltzTraP2 26.3.1", "known_error": "In our only tests with gaps over 1 eV in r²SCAN, on three oxides and TiCoSb, whose gaps reach 2.2 eV, it fell short of all 14 measured coefficients, typically by a third."}, "notes": ["BoltzTraP2 interpolated the bands from 19 k-points that symmetry leaves distinct, and misses further points near the edges by about 5 meV.", "Each mass is that of one parabolic band with as many holes and the same conductivity or Seebeck coefficient.", "The values without an axis are for grains of all orientations side by side.", "While one sign of carrier conducts, the coefficient depends on how the relaxation time changes with energy, and not on its length. The second set of values has scattering in proportion to the density of states, which in doped crystals missed measurements by more, nearly always falling short, and sometimes had the wrong sign.", "The highest power factor is sought among the dopings of 10¹⁷ to 10²¹ per cm³ that give the coefficient the carriers' own sign, and leave the Fermi level within 0.5 eV of the gap.", "Doping only moves the Fermi level in the static crystal's bands, which is crude at 10²¹ per cm³. Phonon drag and polarons are left out, and whether the crystal can be so doped or so heated isn't calculated.", "The remaining notes are on the crystal's structure and ground state.", "The gap in r²SCAN is typically 20 to 30% too narrow, by our tests."], "caution": "Some of these results are doubtful; see the notes after them.", "values": {"net_doping_per_cm3": [1e+18, 1e+19, 1e+20, 1e+21], "seebeck_coefficient_microvolt_per_K": {"300 K": [718, 520, 323, 132], "600 K": [758, 560, 361, 156], "900 K": [775, 577, 378, 173]}, "seebeck_coefficient_with_scattering_by_density_of_states_microvolt_per_K": {"300 K": [611, 413, 220, 66], "600 K": [713, 515, 317, 125], "900 K": [751, 553, 355, 157]}, "seebeck_coefficient_by_axis_microvolt_per_K": {"a": {"300 K": [707, 509, 312, 121], "600 K": [751, 553, 354, 150], "900 K": [774, 576, 377, 175]}, "c": {"300 K": [728, 530, 333, 142], "600 K": [764, 566, 367, 162], "900 K": [776, 577, 378, 172]}}, "conductivity_over_relaxation_time_1e18_per_ohm_m_s": {"300 K": [0.0039, 0.039, 0.37, 2.9], "600 K": [0.0021, 0.021, 0.2, 1.7], "900 K": [0.0014, 0.014, 0.14, 1.2]}, "conductivity_over_relaxation_time_by_axis_1e18_per_ohm_m_s": {"a": {"300 K": [0.0028, 0.028, 0.27, 2.0], "600 K": [0.0014, 0.014, 0.13, 1.1], "900 K": [0.00092, 0.0092, 0.091, 0.79]}, "c": {"300 K": [0.0061, 0.06, 0.59, 4.8], "600 K": [0.0034, 0.034, 0.34, 3.0], "900 K": [0.0024, 0.024, 0.24, 2.1]}}, "fermi_level_below_the_valence_band_top_eV": {"300 K": [-0.16, -0.1, -0.04, 0.03], "600 K": [-0.38, -0.26, -0.14, -0.01], "900 K": [-0.6, -0.43, -0.25, -0.06]}, "conductivity_mass_in_electron_masses": {"300 K": [7.3, 7.3, 7.5, 9.6], "600 K": [14, 14, 14, 16], "900 K": [20, 20, 20, 23]}, "seebeck_mass_in_electron_masses": {"300 K": [5.7, 5.7, 5.7, 5.1], "600 K": [3.9, 3.9, 3.8, 3.2], "900 K": [3.0, 3.0, 2.9, 2.5]}, "highest_power_factor_over_relaxation_time_1e10_W_per_m_K2_s": {"300 K": 6.0, "600 K": 4.6, "900 K": 3.8}, "doping_at_that_power_factor_per_cm3": {"300 K": 5e+20, "600 K": 6e+20, "900 K": 7e+20}, "seebeck_coefficient_at_that_power_factor_microvolt_per_K": {"300 K": 189, "600 K": 202, "900 K": 205}, "gap_of_these_bands_eV": 4.83}, "structure": {"cell": {"a": 8.8, "c": 23.79}, "sites": [["Ga", "6b", 0, 0, 0], ["Zr", "12c", 0, 0, 0.1486], ["P", "18e", 0.2879, 0, 0.25], ["O", "36f", 0.0255, 0.1977, 0.906], ["O", "36f", 0.0357, 0.2077, 0.1981]], "relaxed_in": "r²SCAN", "starting_structure": "a calculated one from the Materials Project"}, "ground_state": {"method": "r²SCAN", "program": "dft", "energy_above_hull_meV_per_atom": 44, "magnetic_order": "none"}, "notes_on_the_results": {"notes": ["The holes are so heavy that they may hop rather than move in bands, which the calculation assumes.", "The bands have a gap of 4.83 eV, against a gap of 4.83 eV without spin–orbit coupling.", "Within 0.3 eV of their top, the valence bands have maxima at Γ (one valley)."]}, "run_times": {"this_property": ["r²SCAN+SOC single point with band energies, 2 runs (36 atoms, 25 k-points): 24 s (bands at 16 k-points) and 51 s (bands at 35 k-points) on 16 vCPUs (AMD EPYC).", "BoltzTraP2, band interpolation and Boltzmann transport (36 atoms, 31 bands, 19 irreducible k-points): 6 s on 4 vCPUs (AMD EPYC).", "BoltzTraP2, band interpolation and search for valleys (36 atoms, 31 bands, 19 irreducible k-points): 2 s on 4 vCPUs (AMD EPYC).", "Together these used 21 vCPU-minutes."]}}